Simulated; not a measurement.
{"formula": "KBOF2", "space_group": "P2_1/c", "property": "point defect", "of": {"defect": "F vacancy", "site": ["F", "4e", 0.4902, 0.6547, 0.0692]}, "method": {"name": "HSE06 supercell at one k-point, with the atoms held where r²SCAN left them after a search in PBEsol, and corrected for its size", "program": "VASP 6.6.1, with our DFT code for the band gap and the permittivities, and pydefect 0.10.1 for the correction", "known_error": "Seven anion vacancies' levels were 0.5 eV from measured ones on average."}, "notes": ["The remaining notes are on the crystal's structure and ground state.", "The gap in r²SCAN is typically 20 to 30% too narrow, by our tests."], "caution": "Some of these results are doubtful; see the notes after them.", "values": {"host_band_gap_eV": 8.11, "stable_charges": [1, 0, -1], "further_charges_may_be_stable": true, "transition_levels": [{"charges": "+1/0", "above_valence_band_eV": 6.04, "below_conduction_band_eV": 2.07}, {"charges": "0/-1", "above_valence_band_eV": 7.1, "below_conduction_band_eV": 1.01}]}, "structure": {"cell": {"a": 9.732, "b": 6.919, "c": 15.077, "beta": 128.7}, "sites": [["K", "4e", 0.1039, 0.0928, 0.431], ["K", "4e", 0.2852, 0.5664, 0.5823], ["K", "4e", 0.347, 0.7163, 0.8527], ["B", "4e", 0.0844, 0.1476, 0.1762], ["B", "4e", 0.2859, 0.1079, 0.6913], ["B", "4e", 0.346, 0.2332, 0.8654], ["O", "4e", 0.1414, 0.2386, 0.6256], ["O", "4e", 0.1999, 0.1392, 0.2967], ["O", "4e", 0.3576, 0.0828, 0.8062], ["F", "4e", 0.051, 0.549, 0.6313], ["F", "4e", 0.0896, 0.7152, 0.3665], ["F", "4e", 0.2292, 0.5818, 0.1357], ["F", "4e", 0.3431, 0.1514, 0.9531], ["F", "4e", 0.421, 0.1662, 0.6827], ["F", "4e", 0.4902, 0.6547, 0.0692]], "relaxed_in": "r²SCAN", "starting_structure": "a measured one from the Crystallography Open Database"}, "ground_state": {"method": "r²SCAN", "program": "our DFT code", "energy_above_hull_meV_per_atom": 0, "magnetic_order": "none"}, "notes_on_the_results": {"notes": ["Charges from +1 to −1 were calculated, in a supercell of 120 atoms whose images lie 11.9 Å apart. There, at one mean-value k-point, away from Γ, VASP relaxed seven defect structures with PBEsol, and then, with r²SCAN, the best at each charge that the defect held. A relaxation stops, often at its first step in the second functional, once it is predicted to gain under 4 meV more in the first or 8 meV in the second, and that gain is counted. One that runs out of steps may have up to 50 meV left. The size correction (after Kumagai and Oba) uses a static permittivity of 4.8 to 5.6 by axis. Of three sites it is on the one that is lowest at a charge of +1, by 0.24 and 0.25 eV in PBEsol. Its other charges were started only there, and on another site its levels may differ. Of the six sites that F has, only three were calculated.", "VASP then ran HSE06 on three of the defect's structures and on the perfect cell, with the atoms held. Those are the states that were stable in r²SCAN or might become so, and the hybrid hasn't tested any other charge. The valence-band top is the perfect cell's highest level, moved by r²SCAN's step from its k-point to the true top, and the gap of 8.1 eV is HSE06's by our DFT code.", "As the Fermi level rises through the gap, the defect's charge goes from +1 to 0, then −1. (+1/0) lies 6.04 eV above the valence-band top and 2.07 eV below the conduction-band bottom. (0/−1) lies 7.10 eV above the valence-band top and 1.01 eV below the conduction-band bottom.", "Counting from the valence-band top, the study from r²SCAN's energies, in the same gap, has (+1/0) at 5.88 eV; (0/−1) at 7.07 eV.", "At a charge of +1, its nearest B (at first 1.47 Å away) moves about 0.45 Å outwards. At a charge of 0, with one unpaired electron and 56% of the atoms' spin on one B, its nearest B (at first 1.47 Å away) moves about 0.05 Å outwards. At a charge of −1, its nearest B (at first 1.47 Å away) moves about 0.15 Å inwards.", "The study in r²SCAN has these doubts, which the hybrid hasn't tested. With the Fermi level at the conduction-band bottom, O on F's site and a distant vacancy of O together cost 1.0 eV less, so there this vacancy may turn into such a pair.", "HSE06 often makes so wide a gap too narrow, by a few tenths of an eV or, in the widest, by over 2 eV, so levels may lie further from one edge or both than is given, and one just inside the true gap may be missed."]}, "run_times": {"this_property": ["Our DFT code, r²SCAN single point (60 atoms, 12 k-points): 32 s on 4 vCPUs (Intel Xeon Platinum 8375C).", "Our DFT code, HSE06 single point (60 atoms, 8 k-points): 3.5 min on 32 vCPUs (Intel Xeon).", "Our DFT code, r²SCAN single point with band energies (60 atoms, 45 k-points, bands at 4 k-points): 18 s on 16 vCPUs (Intel Xeon).", "Our DFT code, r²SCAN DFPT Γ-point phonons, permittivity and Born charges with their ground state (60 atoms, 12 k-points, further k-points of its own for the field's response): 9 s on one H100 GPU.", "pydefect, finite-size charge corrections, 8 runs: 2 to 3 s each on 4 vCPUs (AMD EPYC), summing to 19 s.", "Its runs, timed or not, include those on the perfect crystal, and the semilocal search for the defect's structures."]}}